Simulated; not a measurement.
{"formula": "AgCuAl2S4", "space_group": "I-42m", "property": "vacancy", "of": {"defect": "Ag vacancy", "charge": 0}, "method": {"name": "r²SCAN supercell, relaxed in a fixed cell", "program": "dft", "known_error": "In 25 pure metals the vacancy's energy was 0.3 eV from the measured one on average and up to 1.1 eV off, and five vacancies other than O's in compounds with a gap were 0.2 to 1.1 eV too low; no alloy or metallic compound was checked, and of magnetic compounds only two oxides, whose O vacancies were 0.3 and 0.9 eV too high."}, "notes": ["It is in a supercell of 64 atoms that repeats every 10.6 Å.", "In the compound the chemical potential of Ag is at most its element's, and wherever it is lower, the vacancy costs less by as much.", "This functional tends to spread holes that may really be localised, with a distortion and a deep level, and no starting structure was made to localise a single one.", "Only the neutral defect was calculated, though in a crystal with a gap a charged one may cost less.", "The remaining notes are on the crystal's structure and ground state.", "r²SCAN puts Cu's and Ag's filled d levels too high, so such a compound's gap is typically 0.6 to 1.1 eV too narrow, and can close."], "caution": "Some of these results are doubtful; see the notes after them.", "values": {"formation_energy_with_its_atom_put_in_its_element_eV": 0.44, "the_same_with_no_atom_moved_eV": 0.76, "element_as": "fcc Ag (space group Fm-3m)", "change_of_net_moment_muB": null}, "structure": {"cell": {"a": 5.307, "c": 11.192}, "sites": [["Ag", "2a", 0, 0, 0], ["Cu", "2b", 0, 0, 0.5], ["Al", "4d", 0, 0.5, 0.25], ["S", "8i", 0.2329, 0.2329, 0.3651]], "relaxed_in": "r²SCAN", "starting_structure": "a calculated one from the Alexandria database"}, "ground_state": {"method": "r²SCAN", "program": "dft", "energy_above_hull_meV_per_atom": 39, "magnetic_order": "none"}, "notes_on_the_results": {"notes": ["Relaxing moves the nearest atoms: 4 S by 0.18 Å inwards.", "It has no moment in this cell, where both spins share an odd number of electrons equally, though a lone vacancy would have at least one unpaired. The crystal's gap in r²SCAN is 1.82 eV, and the vacancy leaves 1.0 holes in the valence band or near it. Electrons or holes crowd the band of so small a cell, and an estimate of that, 0.08 eV, has been taken off the energy.", "A learned potential (PET-OMat) gave DFT its first guess, and found no other low minimum by pushing the atoms around this vacancy."]}, "run_times": {"this_property": ["The learned potential PET-OMat, relaxations of a supercell with a vacancy (63 atoms, 1 defect position): 33 s on 16 vCPUs (AMD EPYC).", "r²SCAN relaxation in a fixed cell, 2 runs (9 k-points, 4 steps): 14 s (64 atoms) and 18 s (63 atoms) on 16 vCPUs (AMD EPYC).", "r²SCAN single point, 3 runs (63 atoms): from 19 s (16 k-points) to 44 s (9 k-points, spin-polarised) on 16 vCPUs (AMD EPYC), summing to 86 s.", "r²SCAN single point, 3 runs: from 7 s (8 atoms, 72 k-points) to 40 s (63 atoms, 9 k-points) on 4 vCPUs, summing to 58 s.", "Together these used 44 vCPU-minutes.", "Its runs, timed or not, include those on the perfect crystal, but not any shared ones behind its element's energy."]}}